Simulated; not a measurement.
{"formula": "Sr2ScO3I", "space_group": "P4/nmm", "property": "electric field gradients and quadrupole couplings", "method": {"name": "r²SCAN+rVV10", "program": "dft", "known_error": "In our tests on 74 crystals, 83 quadrupole couplings of various elements lay typically 10% from the measured ones, and within 25% four times in five, though small ones can be far off."}, "notes": ["The gradients are for atoms at rest. Vzz is the tensor's principal value of largest size. A coupling is the size of eQVzz/h, for the isotope's tabulated quadrupole moment Q (Stone, IAEA, INDC(NDS)-0833, 2021). A site's number counts its element's sites in the structure's order.", "Spin–orbit coupling is left out, which can move the gradients at and beside I. In our tests it moved some heavy elements' by next to nothing, and Bi's in Bi₂Se₃ by over half.", "The remaining notes are on the crystal's structure and ground state.", "The gap in r²SCAN+rVV10 is typically 20 to 30% too narrow, by our tests.", "With spin–orbit coupling a gap in r²SCAN+rVV10 is usually too narrow, so it needn't be nearer the real one than the gap without."], "values": {"sites": {"Sr1": {"Vzz_1e21_V_per_m2": -8.0, "asymmetry": 0.0, "isotope": "87Sr", "quadrupole_coupling_size_MHz": 59.0, "highest_NQR_line_MHz": 9.83}, "Sr2": {"Vzz_1e21_V_per_m2": 1.72, "asymmetry": 0.0, "isotope": "87Sr", "quadrupole_coupling_size_MHz": 12.7, "highest_NQR_line_MHz": 2.12}, "Sc": {"Vzz_1e21_V_per_m2": 5.49, "asymmetry": 0.0, "isotope": "45Sc", "quadrupole_coupling_size_MHz": 29.2, "highest_NQR_line_MHz": 6.26}, "O1": {"Vzz_1e21_V_per_m2": -3.22, "asymmetry": 0.0, "isotope": "17O", "quadrupole_coupling_size_MHz": 2.0, "highest_NQR_line_MHz": 0.599}, "O2": {"Vzz_1e21_V_per_m2": 1.65, "asymmetry": 0.53, "isotope": "17O", "quadrupole_coupling_size_MHz": 1.02, "highest_NQR_line_MHz": 0.292}, "I": {"Vzz_1e21_V_per_m2": 5.87, "asymmetry": 0.0, "Vzz_axis": "along c (towards a neighbouring Sc)", "isotope": "127I", "quadrupole_coupling_size_MHz": 97.6, "highest_NQR_line_MHz": 29.3}}}, "structure": {"origin_choice": 2, "cell": {"a": 4.102, "c": 16.128}, "sites": [["Sr", "2c", 0.25, 0.25, 0.0837], ["Sr", "2c", 0.25, 0.25, 0.3006], ["Sc", "2c", 0.25, 0.25, 0.8141], ["O", "2c", 0.25, 0.25, 0.9358], ["O", "4f", 0.75, 0.25, 0.205], ["I", "2c", 0.25, 0.25, 0.5964]], "relaxed_in": "r²SCAN+rVV10", "starting_structure": "a guess, made by putting other elements into another crystal's structure, and relaxing or resizing it with learned potentials"}, "ground_state": {"method": "r²SCAN+rVV10", "program": "dft", "energy_above_hull_meV_per_atom": 0, "magnetic_order": "none"}, "notes_on_the_results": {"notes": ["By Löwdin's projections, I's p orbital along the axis of Vzz holds 1.76 electrons, and the two across it 1.77 each on average. These counts move charge from anions to cations, so they compare only between sites with like neighbours, and to about 0.03 electron. In our tests an imbalance of under 0.2 electron followed the gradient poorly."]}, "run_times": {"this_property": ["r²SCAN+rVV10 single point with electric field gradients (14 atoms, 243 k-points): 26 s on 4 vCPUs (Intel Xeon).", "r²SCAN+rVV10 single point (14 atoms, 243 k-points): 40 s on 4 vCPUs (Intel Xeon).", "Together these used 4.4 vCPU-minutes."]}}